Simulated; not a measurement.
{"formula": "NpSi", "space_group": "Cmcm", "property": "Mössbauer parameters", "of": {"nucleus": "237Np"}, "method": {"name": "r²SCAN", "program": "dft", "known_error": "In our tests its isomer shifts missed 6 measured ones by 6 mm/s on average, of a range of 92."}, "notes": ["The parameters are for atoms at rest. They are calculated with harder PAW data than usual. Velocities are for the γ ray of 59.54 keV. The coupling is eQVzz, for the ground level's tabulated quadrupole moment Q of +3886 mb (Stone, IAEA, INDC(NDS)-0833, 2021). A site's number counts its element's sites in the structure's order.", "The isomer shift is against NpAl₂, from the density at the nucleus by a straight line that is fitted to the measured shifts of 6 sites. So few sites, of which only one is in a metal, make the known error itself unsure. The one of Np(VI) was missed by 16 mm/s when it was left out of the fit. We haven't compared this nucleus's calculated couplings with measured ones.", "Spin–orbit coupling is left out, which can move the gradients at and beside Np. In our tests it moved some heavy elements' by next to nothing, and Bi's in Bi₂Se₃ by over half.", "The gradients are those of the magnetic state, whose order, uneven filling of the orbitals or slight distortion can give a site a gradient or an asymmetry that the structure's symmetry forbids.", "The remaining notes are on the crystal's structure and ground state.", "A real form can lie above another if it is made at high pressure or temperature. DFT can also misrank two forms, as r²SCAN puts rutile above anatase, and hcp Co above bcc.", "A partly filled 5f shell has several states in r²SCAN, and a calculation can end in one that is up to 0.1 eV per atom above the lowest, with another gap and another ranking of the magnetic orders. In our tests, r²SCAN's volumes for metals with moments on uranium, plutonium or americium ran from 6% too small to 15% too large.", "The ground state's moments on neptunium are the spins alone, without the orbital moments that spin–orbit coupling brings. The real moments on neptunium, and their order, may be quite different, and in many such metals they vanish.", "DFT can miss strong correlation in the 5f bands of neptunium, so the real states at the Fermi level may be quite different.", "r²SCAN can give a metal moments that are too large, or that the real one lacks, and can choose the wrong order."], "caution": "The crystal's structure or ground state is in some doubt; see the notes after the results.", "structure": {"cell": {"a": 4.414, "b": 12.751, "c": 6.387}, "sites": [["Np", "4c", 0, 0.0524, 0.25], ["Np", "4c", 0, 0.7753, 0.25], ["Si", "8f", 0, 0.4051, 0.0584]], "relaxed_in": "r²SCAN", "starting_structure": "a measured one from the Crystallography Open Database"}, "values": {"sites": {"Np1": {"isomer_shift_mm_per_s": 4, "quadrupole_coupling_mm_per_s": null}, "Np2": {"isomer_shift_mm_per_s": 8, "quadrupole_coupling_mm_per_s": null}}, "mean_isomer_shift_mm_per_s": 6}, "ground_state": {"method": "r²SCAN", "program": "dft", "energy_above_hull_meV_per_atom": 24, "magnetic_order": "antiferromagnetic"}, "notes_on_the_results": {"notes": ["At Np1 the calculation gives a quadrupole coupling eQVzz of +56.73 mm/s, from Vzz = +29.0 along b and η = 0.12, with Vzz in 10²¹ V/m².", "At Np2 the calculation gives a quadrupole coupling eQVzz of +33.26 mm/s, from Vzz = +17.0 at 39° to its shortest bond (to Si) and η = 0.08, with Vzz in 10²¹ V/m².", "No quadrupole coupling is given as a value, since the f shell may be partly filled, and this calculation can't be relied on for which of its orbitals are filled.", "No hyperfine field is given, since at Np it usually comes mostly from the 5f electrons' orbital moment, which needs spin–orbit coupling.", "The remaining notes are on the crystal's structure and ground state.", "Its volume ends 7% larger than in the measured structure from which it began, which is beyond the usual error.", "The crystal lies 24 meV per atom above another structure of this formula, a measured one (COD 1531249) in space group Pnma.", "In its magnetic order, a distortion shifts atoms by up to 0.02 Å, which is averaged out in the structure that is given."]}, "run_times": {"this_property": ["r²SCAN single point with electric field gradients, 2 runs (16 atoms, spin-polarised, 800 eV cutoff): 30 min (560 k-points) and 55 min (288 k-points) on 32 vCPUs."]}}